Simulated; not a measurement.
{"formula": "Y5Ir2In4", "space_group": "Pbam", "property": "surface energy and work function", "of": {"face": "(1 1 0)", "terminations": ["In, with Y at 0.43 Å beneath it as cut", "2 In, with YIr at 0.53 Å beneath it as cut"]}, "method": {"name": "r²SCAN on a slab", "program": "dft", "known_error": "In our r²SCAN tests, work functions were 0.2 eV too low on average and up to 0.7 (37 faces of 16 crystals), and five elements' mean surface energies within 21% of measurement; compounds' are untested."}, "notes": ["The surface stress is rough: in our test on one face of a metal, it went from 0.8 to 1.9 N/m with the mesh and the thickness.", "The cut breaks 19.4 Y–In (3.21 to 3.37 Å), 5.5 Y–Ir (2.89 to 2.98 Å), 4.2 In–In (3.27 Å), 4.2 Y–Y (3.50 to 3.59 Å) and 2.8 Ir–In (2.89 to 3.44 Å) bonds per nm², for the two new faces together.", "The slab's two sides differ, so its energy and stress are their means, and any pair of numbers is in the order of the terminations.", "The slab is bare and stoichiometric. A learned potential (PET-OMat) chose its cut and starting positions, from which r²SCAN relaxed it, with its middle held. A reconstruction may have been missed, and no other thickness was tried.", "The values leave out spin–orbit coupling."], "values": {"mean_surface_energy_J_per_m2": 1.23, "work_function_eV": [3.25, 3.91], "mean_tensile_surface_stress_averaged_over_directions_N_per_m": 0.6, "outer_atoms_move_out_from_slab_middle_A": [{"In": -0.16}, {"In": {"least": -0.1, "greatest": 0.04}}]}, "structure": {"cell": {"a": 8.046, "b": 18.148, "c": 3.638}, "sites": [["Y", "2a", 0, 0, 0], ["Y", "4g", 0.1132, 0.4117, 0], ["Y", "4g", 0.2398, 0.2219, 0], ["Ir", "4h", 0.0129, 0.3041, 0.5], ["In", "4h", 0.0728, 0.8505, 0.5], ["In", "4h", 0.2093, 0.5687, 0.5]], "relaxed_in": "r²SCAN", "starting_structure": "a calculated one from the Materials Cloud three-dimensional crystals database, as copied in the data set Massive Atomic Diversity", "slab": {"atoms": 44, "thickness_A": 14.7, "surface_cell": {"a": 3.64, "b": 19.85, "gamma": 90.0}}}, "ground_state": {"method": "r²SCAN", "program": "dft", "energy_above_hull_meV_per_atom": 0, "magnetic_order": "none"}, "notes_on_the_results": {"notes": ["Another cut of this face gives 1.21 J/m², as the mean of its two sides."]}, "run_times": {"this_property": ["The learned potential PET-OMat, first guess at the structure, which DFT may not use (22 atoms): 11 s on 4 vCPUs (AMD EPYC).", "The learned potential PET-OMat, screening and relaxations of candidate slabs, 3 runs (at most 112 atoms): from 46 s (1 face) to 4.3 min (14 faces) on 16 vCPUs, summing to 6.3 min.", "r²SCAN relaxation in a fixed cell, 6 runs (cell with vacuum): from 57 s (44 atoms, 30 k-points, 5 steps) to 4.8 min (88 atoms, 10 k-points, 6 steps) on 16 vCPUs, summing to 14 min.", "r²SCAN single point, 11 runs: from 44 s (22 atoms, 405 k-points) to 3.4 min (88 atoms, 24 k-points, cell with vacuum) on 16 vCPUs, summing to 16 min.", "Together these used 9.9 vCPU-hours.", "These runs were for 6 cuts of its faces together."]}}